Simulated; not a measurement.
{"formula": "Th3As4", "space_group": "I-43d", "property": "infrared spectrum", "method": {"name": "r²SCAN+rVV10, from the harmonic vibrations at Γ and the Born charges, with the response to a field in r²SCAN", "program": "dft", "known_error": "In our tests of r²SCAN on 200 measured infrared and Raman lines of 41 crystals, half of the frequencies were within 1.6% and nine in ten within 7%, soft ones worst, but no intensity was compared with a measurement."}, "notes": ["By symmetry, the optical modes are A1 + 3E, seen in Raman spectra alone; 5T2, seen in both Raman and infrared spectra; and 2A2 + 5T1, seen in neither.", "Only a few kinds of bond are examined in naming a mode's motion, so it may also stretch others.", "The lines are at their harmonic, transverse frequencies. Stability away from Γ wasn't calculated. Intensities are areas, averaged over directions and for a mole of the formula as it's written. A relative one has the largest as 100, and is null where symmetry forbids the line. Only the main shares of the kinetic energy are given.", "The values leave out spin–orbit coupling.", "The remaining notes are on the crystal's structure and ground state.", "With spin–orbit coupling a gap in r²SCAN+rVV10 is usually too narrow, so it needn't be nearer the real one than the gap without."], "caution": "The crystal's structure or ground state is in some doubt; see the notes after the results.", "structure": {"cell": {"a": 8.872}, "sites": [["Th", "12a", 0.375, 0, 0.25], ["As", "16c", 0.0782, 0.0782, 0.0782]], "relaxed_in": "r²SCAN+rVV10", "starting_structure": "a calculated one from the Materials Project"}, "values": {"infrared_active_lines": 5, "strongest_line_cm-1": 158, "its_intensity_km_per_mol": 2128, "total_intensity_km_per_mol": 3362, "highest_polar_longitudinal_frequency_cm-1": 202, "lines": [{"frequency_cm-1": 77, "symmetry": "T2", "relative_intensity": 0, "raman_active": true, "kinetic_energy": "Th 96%"}, {"frequency_cm-1": 83, "symmetry": "E", "relative_intensity": null, "raman_active": true, "kinetic_energy": "Th 97%"}, {"frequency_cm-1": 85, "symmetry": "T1", "relative_intensity": null, "raman_active": false, "kinetic_energy": "Th 91%"}, {"frequency_cm-1": 100, "symmetry": "T1", "relative_intensity": null, "raman_active": false, "kinetic_energy": "Th 76%, As 24%"}, {"frequency_cm-1": 103, "symmetry": "A2", "relative_intensity": null, "raman_active": false, "kinetic_energy": "Th 91%"}, {"frequency_cm-1": 119, "symmetry": "T2", "relative_intensity": 2, "raman_active": true, "kinetic_energy": "Th 81%, As 19%"}, {"frequency_cm-1": 142, "symmetry": "A1", "relative_intensity": null, "raman_active": true, "kinetic_energy": "As 100%", "motion": "stretches Th–As"}, {"frequency_cm-1": 143, "symmetry": "T1", "relative_intensity": null, "raman_active": false, "kinetic_energy": "As 91%"}, {"frequency_cm-1": 144, "symmetry": "T2", "relative_intensity": 18, "raman_active": true, "kinetic_energy": "As 85%, Th 15%", "motion": "stretches Th–As"}, {"frequency_cm-1": 158, "symmetry": "T2", "relative_intensity": 100, "raman_active": true, "kinetic_energy": "As 72%, Th 28%", "motion": "stretches Th–As"}, {"frequency_cm-1": 161, "symmetry": "T2", "relative_intensity": 37, "raman_active": true, "kinetic_energy": "As 90%", "motion": "stretches Th–As"}, {"frequency_cm-1": 164, "symmetry": "T1", "relative_intensity": null, "raman_active": false, "kinetic_energy": "As 80%, Th 20%", "motion": "stretches Th–As"}, {"frequency_cm-1": 177, "symmetry": "E", "relative_intensity": null, "raman_active": true, "kinetic_energy": "As 100%"}, {"frequency_cm-1": 182, "symmetry": "A2", "relative_intensity": null, "raman_active": false, "kinetic_energy": "As 91%", "motion": "stretches Th–As"}, {"frequency_cm-1": 185, "symmetry": "E", "relative_intensity": null, "raman_active": true, "kinetic_energy": "As 98%", "motion": "stretches Th–As"}, {"frequency_cm-1": 194, "symmetry": "T1", "relative_intensity": null, "raman_active": false, "kinetic_energy": "As 97%", "motion": "stretches Th–As"}]}, "ground_state": {"method": "r²SCAN+rVV10", "program": "dft", "energy_above_hull_meV_per_atom": 0, "magnetic_order": "none"}, "notes_on_the_results": {"notes": ["The Born charges, as means over directions and each element's atoms, are 5.14 for Th and −3.86 for As. A flat surface's strongest phonon polariton, at which the permittivity is −1, lies at 200 cm⁻¹.", "The remaining notes are on the crystal's structure and ground state.", "At its size, the gap in r²SCAN+rVV10 is typically 20 to 40% too narrow, by our tests, and can be under half the real one."]}, "run_times": {"this_property": ["r²SCAN+rVV10 finite-difference Γ-point phonons with their ground state (14 atoms, 5×5×5 k-mesh): 89 s on 16 vCPUs (AMD EPYC).", "r²SCAN DFPT permittivity and Born charges with their ground state (14 atoms, 5×5×5 k-mesh, further k-points of its own for the field's response): 34 s on 16 vCPUs (AMD EPYC).", "Together these used 33 vCPU-minutes."]}}